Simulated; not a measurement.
{"formula": "C5H7N5O6", "space_group": "P-1", "property": "band gap under pressure", "method": {"name": "r²SCAN+rVV10, from cells of slightly less and more volume with the shape and atoms relaxed, at 0 K", "program": "dft", "known_error": "In our tests of r²SCAN on nine mostly stiff crystals without moments, the gap's dE/d ln V was on average 1.0 eV from the measured one and its dE/dP 7 meV per GPa, though a soft crystal's error per GPa can be many times that."}, "notes": ["Its molecules, chains or layers are only weakly bound to one another, so the modulus, and any slope per GPa, is rough.", "The remaining notes are on the crystal's structure and ground state.", "In a crystal of molecules, the gap in r²SCAN+rVV10 was typically 35 to 45% narrower than by G₀W₀ in our tests."], "structure": {"cell": {"a": 4.855, "b": 7.303, "c": 11.969, "alpha": 81.89, "beta": 79.07, "gamma": 74.49}, "sites": [["C", "2i", 0.0063, 0.219, 0.1571], ["C", "2i", 0.0819, 0.994, 0.2962], ["C", "2i", 0.0904, 0.0531, 0.7682], ["C", "2i", 0.1181, 0.3312, 0.6457], ["C", "2i", 0.1676, 0.8779, 0.3956], ["H", "2i", 0.0092, 0.3476, 0.1013], ["H", "2i", 0.1047, 0.628, 0.4885], ["H", "2i", 0.2582, 0.8946, 0.9206], ["H", "2i", 0.2603, 0.2364, 0.2828], ["H", "2i", 0.3048, 0.2621, 0.7908], ["H", "2i", 0.4622, 0.5999, 0.6563], ["H", "2i", 0.4845, 0.7838, 0.5755], ["O", "2i", 0.2089, 0.4758, 0.6164], ["O", "2i", 0.209, 0.6044, 0.0541], ["O", "2i", 0.3221, 0.9099, 0.4571], ["O", "2i", 0.4503, 0.8218, 0.0348], ["O", "2i", 0.4378, 0.2985, 0.3602], ["O", "2i", 0.5037, 0.4036, 0.8261], ["N", "2i", 0.0557, 0.7187, 0.4167], ["N", "2i", 0.1355, 0.9113, 0.8552], ["N", "2i", 0.1387, 0.1644, 0.2471], ["N", "2i", 0.187, 0.2138, 0.7421], ["N", "2i", 0.3846, 0.6724, 0.087]], "relaxed_in": "r²SCAN+rVV10", "starting_structure": "a measured one from the Crystallography Open Database"}, "values": {"gap_slope_with_pressure_meV_per_GPa": -92.0, "gap_slope_with_log_volume_eV": 2.0, "least_direct_gap_slope_with_log_volume_eV": 2.0, "hydrostatic_bulk_modulus_GPa": 21.7}, "ground_state": {"method": "r²SCAN+rVV10", "program": "dft", "energy_above_hull_meV_per_atom": 254, "band_gap_eV": 3.37, "magnetic_order": "none"}, "notes_on_the_results": {"notes": ["With 2% less and more volume (steps of 0.02 in ln V), and the shape and atoms relaxed, the pressure changes by +0.47 and −0.40 GPa, which is a bulk modulus of 21.7 GPa. Each 1% of volume changes a by 0.45%, b by 0.30% and c by 0.15%, and the angles too.", "The r²SCAN+rVV10 gap changes by −41 meV when squeezed and by +39 meV when stretched, so dE/d ln V is 2.00 eV and dE/dP is −92.0 meV per GPa.", "The gap stays direct, so the least direct gap has nearly the same slope.", "The remaining notes are on the crystal's structure and ground state.", "Its volume ends 8% smaller than in the measured structure from which it began. The calculation leaves out thermal and zero-point expansion."]}, "run_times": {"this_property": ["r²SCAN+rVV10 relaxation in a fixed cell, 11 runs (46 atoms, 112 k-points): from 30 s (1 step) to 1.7 min (7 steps) on 16 vCPUs (Intel Xeon), summing to 11 min.", "r²SCAN+rVV10 single point with band energies, 3 runs (46 atoms, 24 k-points, bands at 41 k-points): 10 to 22 s each on 16 vCPUs (Intel Xeon), summing to 47 s.", "Together these used 3.3 vCPU-hours."]}}